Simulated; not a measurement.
{"formula": "RbScCr2O8", "space_group": "C2/m", "property": "electric field gradients and quadrupole couplings", "method": {"name": "r²SCAN", "program": "dft", "known_error": "In our tests on 74 crystals, 83 quadrupole couplings of various elements lay typically 10% from the measured ones, and within 25% four times in five, though small ones can be far off."}, "notes": ["The gradients are for atoms at rest. Vzz is the tensor's principal value of largest size. A coupling is the size of eQVzz/h, for the isotope's tabulated quadrupole moment Q (Stone, IAEA, INDC(NDS)-0833, 2021). A site's number counts its element's sites in the structure's order.", "The remaining notes are on the crystal's structure and ground state.", "In a chromate or an alkali metal's vanadate, the gap in r²SCAN can be too wide, as four were by 15 to 23% in our tests."], "values": {"sites": {"Rb": {"Vzz_1e21_V_per_m2": -3.89, "asymmetry": 0.06, "isotope": "87Rb", "quadrupole_coupling_size_MHz": 12.6, "highest_NQR_line_MHz": 6.28}, "Sc": {"Vzz_1e21_V_per_m2": -0.65, "asymmetry": 0.11, "Vzz_axis": "at 44° to its shortest bond (to O)", "isotope": "45Sc", "quadrupole_coupling_size_MHz": 3.45, "highest_NQR_line_MHz": 0.739}, "Cr": {"Vzz_1e21_V_per_m2": -0.66, "asymmetry": 0.61, "isotope": "53Cr", "quadrupole_coupling_size_MHz": 2.4, "highest_NQR_line_MHz": 1.27}, "O1": {"Vzz_1e21_V_per_m2": 3.58, "asymmetry": 0.8, "isotope": "17O", "quadrupole_coupling_size_MHz": 2.22, "highest_NQR_line_MHz": 0.607}, "O2": {"Vzz_1e21_V_per_m2": 2.19, "asymmetry": 0.06, "isotope": "17O", "quadrupole_coupling_size_MHz": 1.36, "highest_NQR_line_MHz": 0.406}, "O3": {"Vzz_1e21_V_per_m2": 4.23, "asymmetry": 0.46, "isotope": "17O", "quadrupole_coupling_size_MHz": 2.62, "highest_NQR_line_MHz": 0.756}}}, "structure": {"cell": {"a": 9.052, "b": 5.607, "c": 8.099, "beta": 94.37}, "sites": [["Rb", "2a", 0, 0, 0], ["Sc", "2c", 0, 0, 0.5], ["Cr", "4i", 0.3697, 0, 0.7087], ["O", "4i", 0.225, 0, 0.5742], ["O", "4i", 0.3201, 0, 0.8938], ["O", "8j", 0.0299, 0.2576, 0.3187]], "relaxed_in": "r²SCAN", "starting_structure": "a calculated one from the Materials Cloud three-dimensional crystals database, as copied in the data set Massive Atomic Diversity"}, "ground_state": {"method": "r²SCAN", "program": "dft", "energy_above_hull_meV_per_atom": 0, "magnetic_order": "none"}, "run_times": {"this_property": ["r²SCAN single point with electric field gradients (12 atoms, 192 k-points): 13 s on 4 vCPUs (AMD EPYC)."]}}